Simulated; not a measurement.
{"formula": "Y3PtN", "space_group": "Cmcm", "property": "orbital make-up of the electronic states", "method": {"name": "r²SCAN, with Löwdin's projections of the states", "program": "our DFT code", "known_error": "In our tests on 61 crystals, our DFT code and VASP agreed within 0.05 eV on a centre and 1 point on a share nine times in ten, but another choice of orbitals often changes a share by 10 to 60% of itself, and typically moves a centre by 0.1 eV, or by 0.3 for an early metal's d and 0.7 for a metal's p."}, "notes": ["Our DFT code projects the states on free atoms' orbitals, made orthogonal by Löwdin's method, and our own script averages over energy, so counts and shares are approximate.", "The values leave out spin–orbit coupling.", "The remaining notes are on the crystal's structure and ground state.", "r²SCAN can give a metal moments that are too large, or that the real one lacks, and can choose the wrong order."], "caution": "The crystal's structure or ground state is in some doubt; see the notes after the results.", "values": {"filled_shells": null, "shares_at_the_fermi_level_percent": null}, "structure": {"cell": {"a": 3.626, "b": 12.434, "c": 9.211}, "sites": [["Y", "4c", 0, 0.0616, 0.25], ["Y", "8f", 0, 0.3712, 0.0605], ["Pt", "4c", 0, 0.7451, 0.25], ["N", "4a", 0, 0, 0]], "relaxed_in": "r²SCAN", "starting_structure": "a calculated one from the Alexandria database"}, "ground_state": {"method": "r²SCAN", "program": "our DFT code", "energy_above_hull_meV_per_atom": 94, "magnetic_order": "ferromagnetic", "kind_of_order_is_decided_in_this_method": false}, "notes_on_the_results": {"notes": ["A run for this analysis departs from the ground state's: a moment differs by 0.40 μB. So one of the two isn't converged, or they are in different states. For that reason its figures, which follow, don't count as the crystal's values. Filled states per atom, of the shells that this analysis covers, with their centre, and in brackets their mean energies around the 10% and the 90% mark: Y 4d, 1.8 electrons at −2.27 eV (−4.29 to −0.23); Pt 5d, 9.0 electrons at −3.47 eV (−4.02 to −2.74); N 2p, 4.2 electrons at −3.32 eV (−4.31 to −2.24). Energies are from the Fermi level, and states are counted down to −12 eV. A shell may have gaps between its marks, and a little weight in a distant band can pull either one far out. The d shell of Y is wide enough to take in part of its neighbours' states, so its count can be too high.", "A run for this analysis departs from the ground state's: a moment differs by 0.40 μB. So one of the two isn't converged, or they are in different states. For that reason its figures, which follow, don't count as the crystal's values. States at the Fermi level, per eV and per atom of each element: Y 4d 0.689, Pt 5d 0.125 and N 2p 0.059. So the states there are 75% Y 4d, 5% Pt 5d, 2% N 2p and 18% in other orbitals. The d shell of Y is wide enough to take in part of its neighbours' states, so its share can be too high. All the states, of both spins, per eV and atom: 0.551 at the Fermi level. Below it they average 0.674 over 0.3 eV and 0.507 over 1.5 eV, and above it 0.711 and 0.626. Within 1.5 eV of the Fermi level, and averaged over about 0.1 eV, that density is highest (0.87) at +0.35 eV, and stays above half of that from −1.03 to +0.72 eV. It is lowest (0.16) at the lower end of that range.", "The remaining notes are on the crystal's structure and ground state.", "The magnetic order is undecided, since no order with opposed spins was tried."]}, "run_times": {"this_property": ["Our DFT code, r²SCAN single point with density of states, 4 runs (10 atoms, 2,527-point k-mesh for the density of states, spin-polarised): from 1.8 min (400 k-points) to 4.7 min (1,350 k-points) on 16 vCPUs (AMD EPYC), summing to 13 min."]}}